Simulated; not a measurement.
{"formula": "Sr3FeN3", "space_group": "P6_3/m", "property": "magnetocrystalline anisotropy and orbital moments", "method": {"name": "r²SCAN with spin–orbit coupling, in the projected form, by second variation, summed by tetrahedra", "program": "dft", "known_error": "On 20 ferromagnetic metals in our tests, given their measured structures and orders, it had the measured easy direction for 16 and the anisotropy constant within a factor of two for 10, but another order can reverse its sign. r²SCAN has no unique form for spins that can tilt. On 60 random magnets with small cells, in the DFT code but with smearing, older PAW data and coarser k-meshes, the spin–orbit part in its multicollinear form, which we trust less, differed from the projected form's by a median of 21%, and had the other sign for 6. In the projected form, second variation came within 10% of self-consistent runs for 56 of the 58 of those that had both."}, "notes": ["In the calculated order, spins are opposed in all of the Fe–Fe pairs at 5.13 Å and in none at 5.28 Å. The real crystal's pattern can be another.", "The anisotropy is for 0 K, and includes the dipolar energy. We haven't tested the orbital moments against measurements.", "The remaining notes are on the crystal's structure and ground state.", "r²SCAN can give a metal moments that are too large, or that the real one lacks, and can choose the wrong order."], "caution": "The crystal's structure or ground state is in some doubt; see the notes after the results.", "values": {"anisotropy_constant_MJ_per_m3": -0.14, "anisotropy_energy_meV_per_magnetic_atom": -0.12, "easy_plane_at_right_angles_to": "c", "direction_is_clear_of_the_k_point_error": true, "orbital_moments_μB": {"spins along c": {"Fe": -0.009, "N": 0.003}, "spins along a": {"Fe": 0.025, "N": 0.001}}}, "structure": {"cell": {"a": 7.612, "c": 5.284}, "sites": [["Sr", "6h", 0.3602, 0.0848, 0.25], ["Fe", "2c", "1/3", "2/3", 0.25], ["N", "6h", 0.1171, 0.6887, 0.25]], "relaxed_in": "r²SCAN", "starting_structure": "a calculated one from the Materials Project"}, "ground_state": {"method": "r²SCAN", "program": "dft", "energy_above_hull_meV_per_atom": 0, "magnetic_order": "antiferromagnetic"}, "notes_on_the_results": {"notes": ["Spin–orbit coupling is added to the collinear state by second variation. In r²SCAN the spin moments within atomic spheres are Fe ±1.68, N ±0.05 μB.", "The spins lie in the plane at right angles to c. Along c they cost 0.116 meV per magnetic atom more, so K = −0.141 MJ/m³, to within about 0.019 from the k-points and how they are summed.", "In meV per magnetic atom, the energy along a less that along c is made of −0.134 from spin–orbit coupling in second variation with smearing, +0.023 from removing the smearing and −0.006 from the dipolar fields between the atoms (without a sample's shape). Half the change in each element's spin–orbit energy is Sr +0.014, Fe −0.121, N −0.013. That splits what two elements cause together equally between them, and would add up to the first part if second order were exact.", "Orbital moments are means over a site's atoms, projected on orthogonalised (Löwdin) atomic orbitals, in second variation, and positive where parallel to the atom's spin.", "The dipolar part is summed over the spin density of the run without spin–orbit coupling. It leaves out each atom's field on itself, taking an atom to be all the points that lie nearest to it. With touching spheres as the atoms, it would be −0.001 meV per magnetic atom, in place of −0.006.", "In its projected form, r²SCAN sees the spin density only along the direction that is being tested, so a tilt of the spins away from that direction has no exchange field.", "The finest k-mesh has 1,400 points. The directions' energies are summed on it by tetrahedra, which have no smearing but converge more slowly with the k-mesh. The density, the spin and orbital moments and the elements' shares have a Gaussian smearing of 0.1 eV. The PAW data and the cutoff, of 561 eV, are the defaults of the DFT code.", "The remaining notes are on the crystal's structure and ground state.", "The ground state's bands, in r²SCAN, touch or overlap only slightly, and that functional can close a real gap."]}, "run_times": {"this_property": ["r²SCAN single point (14 atoms, 175 k-points, spin-polarised): 52 s on 4 vCPUs (Intel Xeon).", "NumPy and SciPy, dipolar sum over the spin density: 15 s on 4 vCPUs (Intel Xeon).", "r²SCAN single point with force-theorem magnetic anisotropy, continued from the converged state (14 atoms, 175 k-points, 1,400-point k-mesh for the non-self-consistent bands, spin-polarised): 7.4 min on 4 vCPUs (Intel Xeon).", "Together these used 34 vCPU-minutes."]}}